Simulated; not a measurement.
{"formula": "Ba3Ta2S8", "space_group": "P2/m", "property": "Bader charges", "method": {"name": "r²SCAN+rVV10, with Bader's analysis of the density", "program": "our DFT code", "known_error": "In our tests on over 100 crystals, our DFT code's and VASP's mean charges of an element differed by 0.01 e in the median, and by about 0.3 e at most, in perchlorates, where our DFT code's match a calculation with all the electrons."}, "notes": ["Sites are numbered by element in the order of the structure's list, and are given only where an element's atoms differ by 0.05 e or more.", "A Bader charge is not an oxidation state: in a salt it's usually smaller, and in an alloy it also counts how the atoms share the space.", "Our own script averages the atoms' charges, and gives any maximum of the density on a bond between two like atoms of a non-metal or metalloid to those atoms.", "The values leave out spin–orbit coupling."], "caution": "The crystal's structure or ground state is in some doubt; see the notes after the results.", "structure": {"cell": {"a": 11.969, "b": 6.859, "c": 12.598, "beta": 108.95}, "sites": [["Ba", "1a", 0, 0, 0], ["Ba", "2m", 0.0949, 0, 0.365], ["Ba", "2m", 0.4555, 0, 0.3095], ["Ba", "2n", 0.2205, 0.5, 0.6564], ["Ba", "2n", 0.3171, 0.5, 0.0363], ["Ta", "1d", 0.5, 0, 0], ["Ta", "1h", 0.5, 0.5, 0.5], ["Ta", "2m", 0.2292, 0, 0.8276], ["Ta", "2n", 0.2329, 0.5, 0.3235], ["S", "2m", 0.1757, 0, 0.6315], ["S", "2m", 0.3208, 0, 0.0461], ["S", "2n", 0.0764, 0.5, 0.3952], ["S", "2n", 0.4441, 0.5, 0.2991], ["S", "4o", 0.1148, 0.257, 0.8465], ["S", "4o", 0.1871, 0.2479, 0.1977], ["S", "4o", 0.3469, 0.254, 0.4845], ["S", "4o", 0.4086, 0.2421, 0.8541]], "relaxed_in": "r²SCAN+rVV10", "starting_structure": "a measured one from the Crystallography Open Database"}, "values": {"mean_charges_e": {"Ba": 1.54, "Ta": 2.18, "S": -1.12}, "charges_of_unlike_sites_e": {"Ta1": 2.22, "Ta2": 2.22, "Ta3": 2.16, "Ta4": 2.17, "S1": -1.17, "S2": -1.13, "S3": -1.11, "S4": -1.14, "S5": -1.04, "S6": -1.06, "S7": -1.18, "S8": -1.18}, "mean_basin_volumes_Å3": {"Ba": 26.2, "Ta": 11.8, "S": 27.8}}, "ground_state": {"method": "r²SCAN+rVV10", "program": "our DFT code", "energy_above_hull_meV_per_atom": 0, "magnetic_order": "none"}, "notes_on_the_results": {"notes": ["The remaining notes are on the crystal's structure and ground state.", "At its size, the gap in r²SCAN+rVV10 is typically 20 to 40% too narrow, by our tests, and can be under half the real one."]}, "run_times": {"this_property": ["Our DFT code, r²SCAN+rVV10 single point with Bader charges (39 atoms, 48 k-points): 41 s on 16 vCPUs (AMD EPYC)."]}}